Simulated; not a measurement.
{"formula": "In2GaAs3", "space_group": "I-4m2", "property": "second-order optical susceptibility", "method": {"name": "r²SCAN perturbation theory to third order, for the electrons at low frequency with the ions held, on the structure from r²SCAN+rVV10", "program": "The DFT code, with our own scripts for the figures over directions", "known_error": "The error of these figures isn't known, since our tests against measurement counted no such run."}, "notes": ["The response has local fields but no excitons, and keeps r²SCAN's own gap, which is about 0.3 eV on its k-mesh, though a mesh can miss the band edges."], "caution": "Some of these results are doubtful; see the notes after them.", "values": {"powder_d_pm_per_V": null, "largest_d_with_pump_and_harmonic_polarised_alike_pm_per_V": null}, "structure": {"cell": {"a": 4.19, "c": 17.892}, "sites": [["In", "4e", 0, 0, 0.3373], ["Ga", "2a", 0, 0, 0], ["As", "2c", 0, 0.5, 0.25], ["As", "4f", 0, 0.5, 0.5748]], "relaxed_in": "r²SCAN+rVV10", "starting_structure": "a calculated one from the Materials Project"}, "ground_state": {"method": "r²SCAN+rVV10", "program": "dft", "energy_above_hull_meV_per_atom": 21, "magnetic_order": "none"}, "notes_on_the_results": {"notes": ["This run failed a check, so its figures are only in these notes, as calculated, and aren't given as values. In r²SCAN+rVV10 the gap is only 0.25 eV, under our limit of 0.3 eV, below which a response of third order may be far off. In r²SCAN+rVV10 the least direct gap is only 0.25 eV, under our limit of 0.7 eV, below which a response of third order depends strongly on the gap, and may not be converged.", "d = χ⁽²⁾/2 in pm/V, with x, y and z along a, b and c: d₃₁ = +238, and symmetry gives the rest.", "Kurtz and Perry's root mean square over orientations, as for a powder, is 201 pm/V. With the pump and its harmonic polarised alike, d reaches 275 pm/V, at θ = 55° from z and φ = 0° from x.", "The electrons' refractive index at low frequency is 3.623 for light polarised across c and 3.564 along it. Miller's ratio, the powder's d over the cube of the mean susceptibility of 12.0, is 0.117 pm/V. The run bounds its own numerical error at 0.21 pm/V in an entry of d.", "The remaining notes are on the crystal's structure and ground state.", "In r²SCAN+rVV10, a gap as narrow as this crystal's is often half the real one, or less."]}, "run_times": {"this_property": ["r²SCAN DFPT Raman tensors and χ⁽²⁾ with their ground state (6 atoms, 64 k-points, 512-point k-mesh for the density and further k-points of its own for the field's response): 8.5 min on 16 vCPUs (AMD EPYC)."]}}